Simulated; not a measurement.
{"formula": "PrIn2Cl5", "space_group": "Pnma", "property": "phonon spectrum", "method": {"name": "harmonic phonons by finite displacements in r²SCAN+rVV10", "program": "Our DFT code for the forces and phonopy 4.13 for the interpolation, with our own scripts for the force constants and sums", "known_error": "In our tests of r²SCAN on insulators without moments, the highest optical frequency at Γ, without any longitudinal shift, was typically 1.3% from the measured one (91 crystals) and the entropy at 298 K 1.2% (62), with nine in ten within about 6 and 4%, but one soft polar mode was 30% too low."}, "notes": ["The force constants are from frozen waves at 8 distinct wavevectors, on a superlattice that is at least 15 Å across.", "The LO–TO splitting is from Born charges and ε∞ found by perturbation theory in our DFT code with r²SCAN.", "The optical frequencies at Γ are without the shift of the longitudinal modes.", "The sums over the modes are given whether or not the crystal survives to each temperature, and leave out anharmonicity and thermal expansion.", "The sums also lack the part of the 4f electrons that are held in the core.", "An instability between the calculated wavevectors could be missed, as could a weak one to a uniform strain.", "The Debye temperature is that of a Debye spectrum with the same mean frequency, and can lie far from the usual one, which rests on the sound waves.", "The dispersion's lines are in the reciprocal axes of the conventional cell, and run from Γ up to the wave that doubles the primitive cell. A point with * is interpolated, which is least sure for the lowest branches, and can make a real mode imaginary. At ζ = 0 the longitudinal modes have their shift for that direction. Only the lowest and the highest modes are listed, and … stands for the rest.", "Wavevectors q are in the reciprocal axes of the conventional cell.", "Our tests of these vibrations against measurement had no crystal with a partly filled 4f shell in the core.", "The remaining notes are on the crystal's structure and ground state.", "Pr is calculated as trivalent, with its 4f electrons held in the core, so their moment and levels are left out. Its PAW file is pslibrary's, regenerated with an added f projector that was set by agreement with VASP.", "The gap in r²SCAN+rVV10 is usually too narrow, but the 4f levels that are left out, above all Pr's and Tb's, can really lie inside a wide gap, and make the real one narrower still."], "values": {"has_imaginary_modes": false, "highest_frequency_cm-1": 252, "optical_frequencies_at_gamma_cm-1": [25, 25, 25, 29, 30, 36, 37, 38, 38, 40, 41, 43, 46, 46, 46, 46, 47, 51, 52, 52, 60, 60, 62, 63, 64, 66, 68, 69, 70, 72, 77, 77, 79, 79, 82, 83, 84, 85, 86, 91, 93, 95, 98, 102, 102, 102, 106, 106, 109, 110, 114, 119, 122, 122, 123, 124, 125, 126, 130, 135, 138, 139, 152, 153, 153, 157, 160, 169, 173, 178, 179, 189, 190, 195, 195, 196, 196, 197, 197, 201, 204, 207, 207, 209, 209, 211, 214, 215, 230, 232, 233, 244, 247], "highest_longitudinal_frequency_at_gamma_cm-1": 252, "frequencies_at_zone_boundary_cm-1": {"q = (1/2, 0, 0)": [17, 17, 21, 21, 25, 25, 32, 32, 35, 35, 39, 39, 42, 42, 45, 45, 47, 47, 47, 47, 48, 48, 54, 54, 61, 61, 65, 65, 66, 66, 72, 72, 75, 75, 78, 78, 83, 83, 86, 86, 88, 88, 91, 91, 94, 94, 108, 108, 110, 110, 111, 111, 112, 112, 118, 118, 121, 121, 125, 125, 128, 128, 138, 138, 149, 149, 154, 154, 159, 159, 173, 173, 177, 177, 195, 195, 196, 196, 196, 196, 197, 197, 203, 203, 209, 209, 211, 211, 212, 212, 229, 229, 239, 239, 246, 246], "q = (0, 0, 1/2)": [23, 23, 24, 24, 26, 26, 38, 38, 39, 39, 40, 40, 44, 44, 46, 46, 48, 48, 49, 49, 51, 51, 51, 51, 59, 59, 64, 64, 70, 70, 73, 73, 76, 76, 79, 79, 84, 84, 86, 86, 91, 91, 95, 95, 97, 97, 98, 98, 99, 99, 108, 108, 113, 113, 117, 117, 118, 118, 122, 122, 132, 132, 135, 135, 143, 143, 153, 153, 166, 166, 167, 167, 176, 176, 191, 191, 195, 195, 197, 197, 200, 200, 208, 208, 209, 209, 212, 212, 214, 214, 228, 228, 231, 231, 248, 248], "q = (1/2, 0, 1/2)": [25, 25, 26, 26, 32, 32, 34, 34, 39, 39, 39, 39, 43, 43, 46, 46, 46, 46, 49, 49, 52, 52, 54, 54, 63, 63, 64, 64, 67, 67, 74, 74, 76, 76, 77, 77, 82, 82, 90, 90, 92, 92, 93, 93, 93, 93, 100, 100, 101, 101, 103, 103, 113, 113, 114, 114, 119, 119, 121, 121, 134, 134, 134, 134, 142, 142, 157, 157, 165, 165, 167, 167, 182, 182, 190, 190, 196, 196, 197, 197, 200, 200, 202, 202, 208, 208, 209, 209, 214, 214, 229, 229, 235, 235, 248, 248], "q = (1/2, 1/2, 0)": [30, 30, 30, 30, 33, 33, 33, 33, 42, 42, 42, 42, 44, 44, 44, 44, 52, 52, 52, 52, 55, 55, 55, 55, 66, 66, 66, 66, 67, 67, 67, 67, 80, 80, 80, 80, 82, 82, 82, 82, 92, 92, 92, 92, 100, 100, 100, 100, 104, 104, 104, 104, 111, 111, 111, 111, 117, 117, 117, 117, 142, 142, 142, 142, 150, 150, 150, 150, 168, 168, 168, 168, 178, 178, 178, 178, 194, 194, 194, 194, 206, 206, 206, 206, 209, 209, 209, 209, 220, 220, 220, 220, 244, 244, 244, 244], "q = (0, 1/2, 0)": [30, 30, 30, 30, 32, 32, 37, 37, 40, 40, 43, 43, 44, 44, 46, 46, 51, 51, 52, 52, 54, 54, 57, 57, 61, 61, 63, 63, 66, 66, 68, 68, 79, 79, 81, 81, 82, 82, 84, 84, 90, 90, 94, 94, 95, 95, 106, 106, 106, 106, 107, 107, 109, 109, 112, 112, 118, 118, 119, 119, 141, 141, 142, 142, 151, 151, 151, 151, 166, 166, 170, 170, 176, 176, 180, 180, 193, 193, 195, 195, 206, 206, 207, 207, 208, 208, 211, 211, 216, 216, 222, 222, 244, 244, 245, 245], "q = (0, 1/2, 1/2)": [31, 31, 32, 32, 32, 32, 34, 34, 39, 39, 42, 42, 42, 42, 48, 48, 48, 48, 49, 49, 57, 57, 58, 58, 61, 61, 64, 64, 68, 68, 71, 71, 77, 77, 77, 77, 81, 81, 82, 82, 88, 88, 89, 89, 93, 93, 96, 96, 106, 106, 106, 106, 112, 112, 113, 113, 114, 114, 123, 123, 134, 134, 142, 142, 146, 146, 150, 150, 167, 167, 167, 167, 180, 180, 181, 181, 194, 194, 199, 199, 203, 203, 205, 205, 206, 206, 212, 212, 215, 215, 226, 226, 243, 243, 243, 243], "q = (1/2, 1/2, 1/2)": [32, 32, 32, 32, 35, 35, 35, 35, 39, 39, 39, 39, 44, 44, 44, 44, 49, 49, 49, 49, 56, 56, 56, 56, 64, 64, 64, 64, 70, 70, 70, 70, 78, 78, 78, 78, 81, 81, 81, 81, 88, 88, 88, 88, 94, 94, 94, 94, 106, 106, 106, 106, 112, 112, 112, 112, 118, 118, 118, 118, 137, 137, 137, 137, 150, 150, 150, 150, 166, 166, 166, 166, 180, 180, 180, 180, 194, 194, 194, 194, 205, 205, 205, 205, 208, 208, 208, 208, 223, 223, 223, 223, 243, 243, 243, 243]}, "dispersion_cm-1": {"(ζ, 0, 0)": {"ζ = 0": [0, 0, 0, 25, 25, 25, 29, 30, 36, 37, 38, 38, 40, 41, 43, 46, 46, "…", 232, 233, 242, 245, 247], "ζ = 1/4*": [9, 12, 18, 24, 25, 25, 26, 29, 35, 38, 39, 39, 40, 41, 43, "…", 230, 235, 241, 245, 247], "ζ = 1/2": [17, 17, 21, 21, 25, 25, 32, 32, 35, 35, 39, 39, 42, 42, 45, 45, 47, 47, 47, 47, 48, 48, 55, 55, 61, 61, 65, 65, 66, 66, 71, 71, "…", 211, 211, 212, 212, 229, 229, 239, 239, 246, 246]}, "(0, ζ, 0)": {"ζ = 0": [0, 0, 0, 25, 25, 25, 30, 36, 37, 37, 38, 38, 40, 41, 43, 46, 46, 46, "…", 232, 233, 237, 244, 247], "ζ = 1/4*": [17, 18, 27, 29, 30, 31, 33, 36, 37, 38, 39, 42, 43, 44, 44, "…", 227, 235, 241, 245, 247], "ζ = 1/2": [30, 30, 30, 30, 32, 32, 37, 37, 40, 40, 43, 43, 44, 44, 46, 46, 51, 51, 53, 53, 54, 54, 57, 57, 61, 61, 63, 63, 66, 66, "…", 211, 211, 216, 216, 222, 222, 244, 244, 245, 245]}, "(0, 0, ζ)": {"ζ = 0": [0, 0, 0, 25, 25, 25, 29, 30, 36, 37, 38, 38, 40, 41, 43, 46, 46, "…", 232, 233, 238, 244, 252], "ζ = 1/4*": [13, 17, 25, 26, 26, 28, 31, 33, 35, 39, 39, 40, 40, 43, 44, "…", 230, 230, 237, 246, 250], "ζ = 1/2": [23, 23, 24, 24, 26, 26, 38, 38, 39, 39, 40, 40, 45, 45, 45, 45, 48, 48, 49, 49, 51, 51, 51, 51, 59, 59, 64, 64, 70, 70, "…", 212, 212, 214, 214, 228, 228, 231, 231, 248, 248]}}, "density_of_states": {"bin_width_cm-1": 20, "percent_of_modes": [1, 10, 15, 12, 11, 11, 5, 5, 6, 7, 10, 4, 3]}, "mean_frequency_cm-1": 116, "mean_frequency_by_element_cm-1": {"Pr": 111, "In": 52, "Cl": 142}, "debye_temperature_of_the_mean_frequency_K": 222, "widest_gap_cm-1": 0, "zero_point_energy_meV_per_atom": 21.5, "vibrational_free_energy_meV_per_atom": {"50 K": 20, "100 K": 12, "200 K": -17, "298 K": -58, "600 K": -227, "1000 K": -511}, "vibrational_entropy_J_per_K_mol_atoms": {"50 K": 9.0, "100 K": 20.1, "200 K": 35.1, "298 K": 44.6, "600 K": 61.7, "1000 K": 74.4}, "isochoric_heat_capacity_J_per_K_mol_atoms": {"50 K": 12.4, "100 K": 19.4, "200 K": 23.2, "298 K": 24.1, "600 K": 24.7, "1000 K": 24.9}, "isochoric_specific_heat_at_298_K_J_per_g_K": 0.352, "mean_on_site_force_constant_N_per_m": {"Pr": 140, "In": 22, "Cl": 49}, "rms_displacement_along_one_axis_at_298_K_Å": {"Pr": 0.122, "In": 0.194, "Cl": 0.154}, "rms_displacement_along_one_axis_at_0_K_Å": {"Pr": 0.04, "In": 0.058, "Cl": 0.065}, "rms_displacement_by_axis_at_298_K_Å": {"Pr": {"a": 0.133, "b": 0.107, "c": 0.123}, "In": {"a": 0.185, "b": 0.201, "c": 0.197}, "Cl": {"a": 0.16, "b": 0.152, "c": 0.149}}}, "structure": {"cell": {"a": 12.559, "b": 8.832, "c": 7.991}, "sites": [["Pr", "4c", 0.0067, 0.25, 0.0785], ["In", "8d", 0.1703, 0.0091, 0.5572], ["Cl", "4c", 0.0038, 0.25, 0.4306], ["Cl", "4c", 0.1913, 0.25, 0.8875], ["Cl", "4c", 0.2884, 0.25, 0.3415], ["Cl", "8d", 0.0738, 0.5457, 0.1719]], "relaxed_in": "r²SCAN+rVV10", "starting_structure": "a calculated one from the Materials Project"}, "ground_state": {"method": "r²SCAN+rVV10", "program": "our DFT code", "energy_above_hull_meV_per_atom": 12, "magnetic_order_without_4f_moments": "none"}, "notes_on_the_results": {"notes": ["The zone's boundary is listed only where a wave doubles the cell. The softest mode there has 48% of its kinetic energy on In, 29% on Cl and 24% on Pr, and moves the atoms mostly along c.", "The spectrum has no gap wider than 6 cm⁻¹."]}, "run_times": {"this_property": ["Our DFT code, r²SCAN+rVV10 single point, 119 runs: from 18 s (32 atoms, 32 k-points) to 1.9 min (64 atoms, 16 k-points) on 16 vCPUs, summing to 2.3 h.", "Our DFT code, r²SCAN DFPT permittivity and Born charges with their ground state (32 atoms, 24 k-points, 144-point k-mesh for the field's response in a reduced basis): 16 min on 16 vCPUs (AMD EPYC).", "phonopy, phonon spectrum and thermal properties from given force constants (32 atoms): 6 s on 4 vCPUs (AMD EPYC).", "phonopy, phonon density of states from given force constants (32 atoms): 3 s on 4 vCPUs (AMD EPYC).", "phonopy, phonon dispersion from given force constants (32 atoms): 3 s on 4 vCPUs (AMD EPYC).", "Together these used 41 vCPU-hours."]}}